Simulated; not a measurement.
{"formula": "CsClF4", "space_group": "I4/mcm", "property": "refractive index and optical absorption", "method": {"name": "r²SCAN by independent particles, moved to HSE06's gap, without excitons, local fields, phonons or spin–orbit coupling", "program": "dft", "known_error": "In our tests on 54 crystals with direct gaps over 1.2 eV, it missed the refractive index measured below the gap by 3% on average, while Abbe numbers were about a quarter too high, and absorption near the edge was often only half the measured."}, "notes": ["Local fields, which are strong in a molecule or a molecular ion, would lower the index most along its bonds, and can halve the birefringence.", "The onsets rest on HSE06's gap, which is too narrow in such halides, and leave out excitons, which lower a real edge and so take back part of that error. In our tests on five, that gap lay from 1.5 eV under the measured edge of absorption to 0.3 above it.", "Coordinates of k are in the reciprocal axes of the conventional cell.", "The remaining notes are on the crystal's structure and ground state.", "The gap of a halide in r²SCAN is typically 25 to 35% too narrow, by our tests."], "structure": {"cell": {"a": 6.665, "c": 11.638}, "sites": [["Cs", "4a", 0, 0, 0.25], ["Cl", "4d", 0, 0.5, 0], ["F", "16l", 0.1364, 0.6364, 0.1102]], "relaxed_in": "r²SCAN", "starting_structure": "a calculated one, made by putting other elements into a structure from the Materials Project or the Crystallography Open Database and relaxing it with the learned potential PET-OMat"}, "values": {"refractive_index_at_long_wavelengths": 1.58, "electronic_permittivity": 2.49, "refractive_index_at_589_nm": 1.6, "refractive_index_at_589_nm_by_polarisation": {"across c": 1.55, "along c": 1.71}, "birefringence_at_long_wavelengths": 0.148, "birefringence_at_589_nm": 0.159, "abbe_number": 35, "onset_of_direct_absorption_at_1_per_μm_eV": 5.83, "onset_above_band_gap_eV": 0.25, "onset_of_direct_absorption_at_10_per_μm_eV": 6.58, "direct_absorption_at_589_nm_per_μm": 0, "efficiency_of_an_ideal_solar_cell_0.5_μm_thick_by_direct_absorption_percent": 0.0}, "ground_state": {"method": "r²SCAN", "program": "dft", "energy_above_hull_meV_per_atom": 15, "magnetic_order": "none"}, "notes_on_the_results": {"notes": ["Every transition is moved up by 1.49 eV, which makes the least direct gap 5.71 eV, as in HSE06. The band gap in HSE06 is 5.58 eV, and without phonons nothing is absorbed between the two.", "The transition across r²SCAN's least direct gap, at the zone-boundary point k = (0, 0, 1), is forbidden or nearly so: its Kane energy 2|p|²/m is under 0.01 eV. The first transition at that point whose mean Kane energy is 1 eV or more lies 0.77 eV higher.", "Some polarisation reaches 1 per μm at 5.79 eV, and at 5.88 eV all of them do, a spread of 0.09 eV. By axis, it is first reached at 5.88 eV across c and 5.79 eV along c.", "Up to 13 eV, the mean ε₂, smoothed by 0.1 eV, has 5 peaks, of which the lowest in energy and the most prominent are 13 at 6.8 eV, 1.1 at 7.4 eV, 9.8 at 9.1 eV and 0.51 at 11.0 eV.", "The remaining notes are on the crystal's structure and ground state.", "The crystal lies 15 meV per atom above another structure of this formula, one from Alexandria in space group C2/c."]}, "run_times": {"this_property": ["HSE06 single point with band energies (12 atoms, 3×3×3 k-mesh, bands at 6 k-points): 8 s on 16 vCPUs (AMD EPYC).", "r²SCAN single point with independent-particle optics (12 atoms, 75 k-points, 94 bands, k·p interpolation between the k-points): 37 s on 4 vCPUs (Intel Xeon).", "r²SCAN single point with independent-particle optics (12 atoms, 75 k-points, 1 k-point for the optics, 26 empty bands): 13 s on 4 vCPUs (Intel Xeon).", "Together these used 5.5 vCPU-minutes."]}}